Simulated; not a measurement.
{"formula": "Hg2PO3F", "space_group": "Ibam", "property": "infrared spectrum", "method": {"name": "r²SCAN, from the harmonic vibrations at Γ and the Born charges", "program": "dft", "known_error": "In our tests of r²SCAN on 200 measured infrared and Raman lines of 41 crystals, half of the frequencies were within 1.6% and nine in ten within 7%, soft ones worst, but no intensity was compared with a measurement."}, "notes": ["By symmetry, the optical modes are 12Ag + 12B1g + 9B2g + 9B3g, seen in Raman spectra alone; 8B1u + 11B2u + 11B3u, seen in infrared spectra alone; and 9Au, seen in neither.", "Only a few kinds of bond are examined in naming a mode's motion, so it may also stretch others.", "The lines are at their harmonic, transverse frequencies. Stability away from Γ wasn't calculated. Intensities are areas, averaged over directions and for a mole of the formula as it's written. A relative one has the largest as 100, and is null where symmetry forbids the line. Brackets give the direction of the field that is absorbed. Only the main shares of the kinetic energy are given.", "The values leave out spin–orbit coupling.", "The remaining notes are on the crystal's structure and ground state.", "The gap in r²SCAN is typically 20 to 30% too narrow, by our tests."], "structure": {"cell": {"a": 9.245, "b": 12.407, "c": 8.674}, "sites": [["Hg", "16k", 0.2119, 0.1008, 0.2216], ["P", "8j", 0.0464, 0.7461, 0], ["O", "8j", 0.0614, 0.1629, 0], ["O", "16k", 0.137, 0.2591, 0.3532], ["F", "8j", 0.041, 0.3629, 0]], "relaxed_in": "r²SCAN", "starting_structure": "a measured one from the Crystallography Open Database"}, "values": {"infrared_active_lines": 30, "strongest_line_cm-1": 1030, "its_intensity_km_per_mol": 1270, "total_intensity_km_per_mol": 4592, "highest_polar_longitudinal_frequency_cm-1": 1171, "lines": [{"frequency_cm-1": 20, "symmetry": "B2g", "relative_intensity": null, "raman_active": true, "kinetic_energy": "Hg 100%"}, {"frequency_cm-1": 21, "symmetry": "B1g", "relative_intensity": null, "raman_active": true, "kinetic_energy": "Hg 99%"}, {"frequency_cm-1": 22, "symmetry": "B3g", "relative_intensity": null, "raman_active": true, "kinetic_energy": "Hg 97%"}, {"frequency_cm-1": 24, "symmetry": "B1u (∥ c)", "relative_intensity": 0, "raman_active": false, "kinetic_energy": "Hg 98%"}, {"frequency_cm-1": 25, "symmetry": "Ag", "relative_intensity": null, "raman_active": true, "kinetic_energy": "Hg 95%"}, {"frequency_cm-1": 27, "symmetry": "Au", "relative_intensity": null, "raman_active": false, "kinetic_energy": "Hg 98%"}, {"frequency_cm-1": 30, "symmetry": "B1u (∥ c)", "relative_intensity": 0, "raman_active": false, "kinetic_energy": "Hg 86%"}, {"frequency_cm-1": 31, "symmetry": "B3g", "relative_intensity": null, "raman_active": true, "kinetic_energy": "Hg 99%"}, {"frequency_cm-1": 33, "symmetry": "Au", "relative_intensity": null, "raman_active": false, "kinetic_energy": "Hg 92%"}, {"frequency_cm-1": 34, "symmetry": "B2g", "relative_intensity": null, "raman_active": true, "kinetic_energy": "Hg 99%"}, {"frequency_cm-1": 40, "symmetry": "B1g", "relative_intensity": null, "raman_active": true, "kinetic_energy": "Hg 84%"}, {"frequency_cm-1": 42, "symmetry": "B2u (∥ b)", "relative_intensity": 0, "raman_active": false, "kinetic_energy": "Hg 84%"}, {"frequency_cm-1": 47, "symmetry": "Ag", "relative_intensity": null, "raman_active": true, "kinetic_energy": "Hg 99%"}, {"frequency_cm-1": 62, "symmetry": "B2u (∥ b)", "relative_intensity": 0, "raman_active": false, "kinetic_energy": "Hg 95%"}, {"frequency_cm-1": 62, "symmetry": "B3u (∥ a)", "relative_intensity": 0, "raman_active": false, "kinetic_energy": "Hg 77%"}, {"frequency_cm-1": 75, "symmetry": "B1g", "relative_intensity": null, "raman_active": true, "kinetic_energy": "Hg 56%, F 26%"}, {"frequency_cm-1": 76, "symmetry": "B2g", "relative_intensity": null, "raman_active": true, "kinetic_energy": "Hg 91%"}, {"frequency_cm-1": 80, "symmetry": "B2u (∥ b)", "relative_intensity": 1, "raman_active": false, "kinetic_energy": "F 45%, O 31%, Hg 18%"}, {"frequency_cm-1": 83, "symmetry": "B3u (∥ a)", "relative_intensity": 0, "raman_active": false, "kinetic_energy": "F 45%, O 35%", "motion": "turns PO₃F groups"}, {"frequency_cm-1": 86, "symmetry": "Ag", "relative_intensity": null, "raman_active": true, "kinetic_energy": "F 46%, O 39%"}, {"frequency_cm-1": 86, "symmetry": "B3g", "relative_intensity": null, "raman_active": true, "kinetic_energy": "O 83%", "motion": "turns PO₃F groups"}, {"frequency_cm-1": 92, "symmetry": "B1g", "relative_intensity": null, "raman_active": true, "kinetic_energy": "Hg 48%, F 23%, O 22%"}, {"frequency_cm-1": 99, "symmetry": "B1u (∥ c)", "relative_intensity": 9, "raman_active": false, "kinetic_energy": "O 42%, P 20%, Hg 19%", "motion": "shifts PO₃F groups"}, {"frequency_cm-1": 101, "symmetry": "B3u (∥ a)", "relative_intensity": 8, "raman_active": false, "kinetic_energy": "O 33%, Hg 26%, F 24%", "motion": "shifts PO₃F groups"}, {"frequency_cm-1": 106, "symmetry": "B1u (∥ c)", "relative_intensity": 0, "raman_active": false, "kinetic_energy": "O 56%, F 34%", "motion": "turns PO₃F groups"}, {"frequency_cm-1": 113, "symmetry": "Au", "relative_intensity": null, "raman_active": false, "kinetic_energy": "F 56%, O 21%"}, {"frequency_cm-1": 132, "symmetry": "B3g", "relative_intensity": null, "raman_active": true, "kinetic_energy": "F 53%, O 25%, P 20%", "motion": "shifts PO₃F groups"}, {"frequency_cm-1": 135, "symmetry": "B2u (∥ b)", "relative_intensity": 2, "raman_active": false, "kinetic_energy": "O 35%, F 26%, P 25%", "motion": "shifts PO₃F groups"}, {"frequency_cm-1": 136, "symmetry": "B2g", "relative_intensity": null, "raman_active": true, "kinetic_energy": "O 58%, F 39%", "motion": "turns PO₃F groups"}, {"frequency_cm-1": 137, "symmetry": "Ag", "relative_intensity": null, "raman_active": true, "kinetic_energy": "F 35%, O 35%, P 24%", "motion": "shifts PO₃F groups"}, {"frequency_cm-1": 145, "symmetry": "B2g", "relative_intensity": null, "raman_active": true, "kinetic_energy": "O 41%, F 32%, P 21%", "motion": "shifts PO₃F groups"}, {"frequency_cm-1": 147, "symmetry": "B1g", "relative_intensity": null, "raman_active": true, "kinetic_energy": "O 36%, F 31%, P 25%", "motion": "shifts PO₃F groups"}, {"frequency_cm-1": 152, "symmetry": "Au", "relative_intensity": null, "raman_active": false, "kinetic_energy": "O 82%", "motion": "turns PO₃F groups"}, {"frequency_cm-1": 161, "symmetry": "B3u (∥ a)", "relative_intensity": 2, "raman_active": false, "kinetic_energy": "Hg 65%, O 24%"}, {"frequency_cm-1": 174, "symmetry": "Au", "relative_intensity": null, "raman_active": false, "kinetic_energy": "Hg 66%, O 33%"}, {"frequency_cm-1": 186, "symmetry": "Ag", "relative_intensity": null, "raman_active": true, "kinetic_energy": "O 60%, P 22%", "motion": "stretches Hg–O"}, {"frequency_cm-1": 196, "symmetry": "B3g", "relative_intensity": null, "raman_active": true, "kinetic_energy": "Hg 96%"}, {"frequency_cm-1": 206, "symmetry": "Ag", "relative_intensity": null, "raman_active": true, "kinetic_energy": "Hg 88%"}, {"frequency_cm-1": 214, "symmetry": "B1g", "relative_intensity": null, "raman_active": true, "kinetic_energy": "O 71%, P 23%", "motion": "shifts PO₃F groups"}, {"frequency_cm-1": 214, "symmetry": "B3g", "relative_intensity": null, "raman_active": true, "kinetic_energy": "O 87%", "motion": "turns PO₃F groups"}, {"frequency_cm-1": 215, "symmetry": "B2u (∥ b)", "relative_intensity": 23, "raman_active": false, "kinetic_energy": "O 65%, P 23%", "motion": "stretches Hg–O"}, {"frequency_cm-1": 219, "symmetry": "Au", "relative_intensity": null, "raman_active": false, "kinetic_energy": "O 58%, Hg 27%", "motion": "turns PO₃F groups"}, {"frequency_cm-1": 227, "symmetry": "B2g", "relative_intensity": null, "raman_active": true, "kinetic_energy": "O 92%", "motion": "turns PO₃F groups"}, {"frequency_cm-1": 234, "symmetry": "B1u (∥ c)", "relative_intensity": 4, "raman_active": false, "kinetic_energy": "O 83%", "motion": "turns PO₃F groups"}, {"frequency_cm-1": 234, "symmetry": "B3u (∥ a)", "relative_intensity": 3, "raman_active": false, "kinetic_energy": "Hg 36%, O 35%, P 19%", "motion": "stretches Hg–O"}, {"frequency_cm-1": 341, "symmetry": "B1g", "relative_intensity": null, "raman_active": true, "kinetic_energy": "O 74%, F 25%", "motion": "bends PO₃F groups"}, {"frequency_cm-1": 353, "symmetry": "B2u (∥ b)", "relative_intensity": 0, "raman_active": false, "kinetic_energy": "O 72%, F 26%", "motion": "bends PO₃F groups"}, {"frequency_cm-1": 359, "symmetry": "B3u (∥ a)", "relative_intensity": 0, "raman_active": false, "kinetic_energy": "O 75%, F 24%", "motion": "bends PO₃F groups"}, {"frequency_cm-1": 368, "symmetry": "Ag", "relative_intensity": null, "raman_active": true, "kinetic_energy": "O 76%, F 22%", "motion": "bends PO₃F groups"}, {"frequency_cm-1": 418, "symmetry": "B1u (∥ c)", "relative_intensity": 0, "raman_active": false, "kinetic_energy": "O 75%, F 22%", "motion": "bends PO₃F groups"}, {"frequency_cm-1": 420, "symmetry": "B3g", "relative_intensity": null, "raman_active": true, "kinetic_energy": "O 77%, F 20%", "motion": "bends PO₃F groups"}, {"frequency_cm-1": 427, "symmetry": "B2g", "relative_intensity": null, "raman_active": true, "kinetic_energy": "O 79%, F 19%", "motion": "bends PO₃F groups"}, {"frequency_cm-1": 451, "symmetry": "Au", "relative_intensity": null, "raman_active": false, "kinetic_energy": "O 74%, F 19%", "motion": "bends PO₃F groups"}, {"frequency_cm-1": 479, "symmetry": "B3u (∥ a)", "relative_intensity": 5, "raman_active": false, "kinetic_energy": "O 55%, P 26%, F 18%", "motion": "bends PO₃F groups"}, {"frequency_cm-1": 484, "symmetry": "Ag", "relative_intensity": null, "raman_active": true, "kinetic_energy": "O 56%, P 26%, F 18%", "motion": "bends PO₃F groups"}, {"frequency_cm-1": 495, "symmetry": "B1g", "relative_intensity": null, "raman_active": true, "kinetic_energy": "O 57%, P 22%, F 21%", "motion": "bends PO₃F groups"}, {"frequency_cm-1": 496, "symmetry": "B2u (∥ b)", "relative_intensity": 2, "raman_active": false, "kinetic_energy": "O 60%, P 21%, F 18%", "motion": "bends PO₃F groups"}, {"frequency_cm-1": 524, "symmetry": "B1u (∥ c)", "relative_intensity": 12, "raman_active": false, "kinetic_energy": "O 68%, P 26%", "motion": "bends PO₃F groups"}, {"frequency_cm-1": 530, "symmetry": "B3g", "relative_intensity": null, "raman_active": true, "kinetic_energy": "O 65%, P 29%", "motion": "bends PO₃F groups"}, {"frequency_cm-1": 545, "symmetry": "Au", "relative_intensity": null, "raman_active": false, "kinetic_energy": "O 75%, P 20%", "motion": "bends PO₃F groups"}, {"frequency_cm-1": 549, "symmetry": "B2g", "relative_intensity": null, "raman_active": true, "kinetic_energy": "O 69%, P 24%", "motion": "bends PO₃F groups"}, {"frequency_cm-1": 553, "symmetry": "B1g", "relative_intensity": null, "raman_active": true, "kinetic_energy": "O 71%, P 18%", "motion": "bends PO₃F groups"}, {"frequency_cm-1": 554, "symmetry": "Ag", "relative_intensity": null, "raman_active": true, "kinetic_energy": "O 70%, P 17%", "motion": "bends PO₃F groups"}, {"frequency_cm-1": 557, "symmetry": "B2u (∥ b)", "relative_intensity": 20, "raman_active": false, "kinetic_energy": "O 71%, P 17%", "motion": "bends PO₃F groups"}, {"frequency_cm-1": 561, "symmetry": "B3u (∥ a)", "relative_intensity": 2, "raman_active": false, "kinetic_energy": "O 71%, P 17%", "motion": "bends PO₃F groups"}, {"frequency_cm-1": 806, "symmetry": "B3u (∥ a)", "relative_intensity": 10, "raman_active": false, "kinetic_energy": "F 56%, P 35%", "motion": "stretches P–F"}, {"frequency_cm-1": 810, "symmetry": "B2u (∥ b)", "relative_intensity": 16, "raman_active": false, "kinetic_energy": "F 55%, P 36%", "motion": "stretches P–F"}, {"frequency_cm-1": 814, "symmetry": "Ag", "relative_intensity": null, "raman_active": true, "kinetic_energy": "F 55%, P 35%", "motion": "stretches P–F"}, {"frequency_cm-1": 819, "symmetry": "B1g", "relative_intensity": null, "raman_active": true, "kinetic_energy": "F 54%, P 35%", "motion": "stretches P–F"}, {"frequency_cm-1": 981, "symmetry": "B2u (∥ b)", "relative_intensity": 2, "raman_active": false, "kinetic_energy": "O 84%, P 16%", "motion": "stretches P–O symmetrically"}, {"frequency_cm-1": 982, "symmetry": "B3u (∥ a)", "relative_intensity": 26, "raman_active": false, "kinetic_energy": "O 84%, P 15%", "motion": "stretches P–O symmetrically"}, {"frequency_cm-1": 1000, "symmetry": "Ag", "relative_intensity": null, "raman_active": true, "kinetic_energy": "O 85%", "motion": "stretches P–O symmetrically"}, {"frequency_cm-1": 1002, "symmetry": "B1g", "relative_intensity": null, "raman_active": true, "kinetic_energy": "O 85%", "motion": "stretches P–O symmetrically"}, {"frequency_cm-1": 1030, "symmetry": "B1u (∥ c)", "relative_intensity": 100, "raman_active": false, "kinetic_energy": "O 56%, P 43%", "motion": "stretches P–O antisymmetrically"}, {"frequency_cm-1": 1040, "symmetry": "Au", "relative_intensity": null, "raman_active": false, "kinetic_energy": "O 54%, P 46%", "motion": "stretches P–O antisymmetrically"}, {"frequency_cm-1": 1080, "symmetry": "B2g", "relative_intensity": null, "raman_active": true, "kinetic_energy": "O 57%, P 43%", "motion": "stretches P–O antisymmetrically"}, {"frequency_cm-1": 1093, "symmetry": "B3g", "relative_intensity": null, "raman_active": true, "kinetic_energy": "O 59%, P 41%", "motion": "stretches P–O antisymmetrically"}, {"frequency_cm-1": 1106, "symmetry": "Ag", "relative_intensity": null, "raman_active": true, "kinetic_energy": "O 57%, P 43%", "motion": "stretches P–O antisymmetrically"}, {"frequency_cm-1": 1110, "symmetry": "B2u (∥ b)", "relative_intensity": 44, "raman_active": false, "kinetic_energy": "O 56%, P 44%", "motion": "stretches P–O antisymmetrically"}, {"frequency_cm-1": 1111, "symmetry": "B3u (∥ a)", "relative_intensity": 68, "raman_active": false, "kinetic_energy": "O 57%, P 43%", "motion": "stretches P–O antisymmetrically"}, {"frequency_cm-1": 1129, "symmetry": "B1g", "relative_intensity": null, "raman_active": true, "kinetic_energy": "O 55%, P 45%", "motion": "stretches P–O antisymmetrically"}]}, "ground_state": {"method": "r²SCAN", "program": "dft", "energy_above_hull_meV_per_atom": 0, "magnetic_order": "none"}, "notes_on_the_results": {"notes": ["The Born charges, as means over directions and each element's atoms, are 1.77 for Hg, 3.78 for P, −2.08 for O and −1.08 for F. A line's dipole needn't follow from the mean Born charges, since their principal values run from 1.27 to 2.55 for Hg, from 2.64 to 4.44 for P, from −3.32 to −0.90 for O and from −1.84 to −0.66 for F."]}, "run_times": {"this_property": ["r²SCAN DFPT Γ-point phonons, permittivity and Born charges with their ground state (28 atoms, 3×3×3 k-mesh, further k-points of its own for the field's response): 9.1 min on 16 vCPUs (Intel Xeon)."]}}